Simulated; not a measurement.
{"material": "amorphous SiO₂/largely crystalline HfO₂ with an oxide layer of 75% Lu and 25% Ca", "family": "dipole layers between amorphous silica and largely crystalline hafnia", "design": {"dopant": "Ca", "codopant": "Lu", "share": 75}, "added_cations_1e14_per_cm2": {"Ca": 1.81, "Lu": 5.44}, "method": "Learned potentials made this structure. NEP89 quenched the two films, and PET-MAD relaxed them, and then, with every mass set to 25 u, melted the middle of the stack at 5000 K, held it at 3200 K for 4.5 ps, cooled it to 1400 K in 9 ps and then to 100 K, and relaxed it. r²SCAN at 500 eV (PAW, Γ point, dipole correction) then relaxed it for up to 12 steps, towards 0.12 eV/Å. Atoms tagged 0 stayed where the potentials put them, and those tagged 2 moved as one body. The undoped stacks' and crystalline oxides' values were calculated beforehand in the DFT code, with the same PAW files. A threshold shift is the vacuum step of a blank, which is the same stack with a layer of HfO₂, less this stack's.", "check_against_measurements": "This method missed its check: for six elements, differences between mean shifts were 0.32 V off, where 0.25 was allowed and predicting no change gives 0.44. That supports a large change's direction, and not its size. The other quantities are unchecked. No measured shift was compared for Ca. No measured shift was compared for Lu.", "limits": "There is no silicon channel, gate metal or fixed charge, and the layer was put at the interface by hand. The potentials have no explicit long-range electrostatics. PET-MAD's energies favour large dipoles more than r²SCAN's do, so it probably exaggerates differences between layers. The slab's free faces can set its gap. The melt's height is fixed by an assumed volume for each oxide, which the added thickness mostly repeats.", "note": "This is one small glass. Its step scatters from glass to glass by 0.6 to 1.2 V, depending on the layer, so only the mean of many is a prediction. A state's shares are as the DFT code divides it among the atoms, and another division would give other shares.", "zero_of_the_shifts": "The blank only adds HfO₂ to HfO₂, which should shift nothing, yet its vacuum step lies 0.26 ± 0.05 V from that of the stack with no layer, for an unknown cause. So the zero of these shifts is unsure by about that much, and those from the blank were mostly more negative than the measured ones.", "threshold_shift_of_all_cells_V": {"mean": -0.442, "standard_error": 0.078, "cells": 128, "mean_from_the_stack_with_no_layer": -0.178}, "r2SCAN": {"vacuum_step_hafnia_less_silica_eV": -2.543, "slab_gap_eV": 3.16, "highest_filled_state_shares": {"O": 0.87, "Si": 0.03, "Hf": 0.0, "Ca": 0.0, "Lu": 0.1}, "lowest_empty_state_shares": {"O": 0.39, "Si": 0.0, "Hf": 0.61, "Ca": 0.0, "Lu": 0.0}, "threshold_shift_V": 0.866, "largest_force_left_eV_per_angstrom": 0.102, "dopants": {"Ca": {"effective_coordination_number": 3.93, "oxygen_bond_angstrom": 2.31, "share_of_its_oxygens_on_Si": 0.62, "share_of_its_oxygens_on_Hf": 0.38}, "Lu": {"effective_coordination_number": 4.88, "oxygen_bond_angstrom": 2.172, "share_of_its_oxygens_on_Si": 0.5, "share_of_its_oxygens_on_Hf": 0.58}}, "Si_O_Si_bridges": 41, "oxygens_on_one_Si": 14, "O_O_bonds": 0}, "structure_from_the_learned_potentials": {"cell_angstrom": [10.5, 10.5, 29.0], "elements": "O O O O Si O O Si Si Si O O Si O O O O Si Si O O O O O Si Si O Si O O O O O Si Si Si O Si Si Si Si O O O O O O Si O O O O O O O O O O Si Si Si O O Si O O Si O O O Si O O O Hf O O Hf O O O Hf O O Hf O Hf Hf O O O O Hf Hf Hf O O O Hf Hf O O O O O O O Hf Hf Hf Hf O O Hf Hf O O O O Hf O O Hf Hf O Hf O Hf O O O Hf O O O O O O Hf O O O O O Ca Lu O O Lu O O O O O Lu Lu O Lu O O Lu O Ca", "tags": "0100101111100111011011101001101010000000011100100110101000010000011011102121121212222122211211122112222222111111122211111211211212121212222212111111111111111111111", "positions_angstrom": [[6.782, 2.084, 7.462], [6.403, 7.493, 9.738], [2.41, 1.189, 8.26], [6.141, 0.869, 5.223], [2.278, 6.931, 11.367], [6.708, 7.78, 6.491], [4.147, 8.865, 17.702], [10.278, 0.558, 11.55], [10.424, 5.487, 9.756], [3.854, 7.621, 16.661], [2.431, 3.056, 12.143], [4.824, 8.987, 5.344], [7.979, 6.825, 6.909], [5.053, 2.724, 11.747], [5.096, 5.429, 10.114], [1.087, 6.554, 10.317], [10.348, 5.186, 8.144], [2.362, 0.431, 9.705], [8.059, 7.474, 9.768], [9.706, 1.882, 7.865], [1.13, 0.689, 10.71], [2.334, 7.304, 16.376], [8.909, 6.072, 10.246], [5.014, 4.557, 7.66], [6.43, 2.089, 11.094], [10.426, 5.354, 6.529], [1.465, 5.712, 6.077], [2.079, 4.246, 13.242], [2.223, 9.369, 9.25], [2.702, 5.34, 8.355], [0.137, 4.112, 10.503], [10.083, 3.88, 5.972], [10.031, 1.65, 12.719], [9.359, 0.531, 8.699], [7.016, 2.098, 5.85], [4.957, 0.007, 5.951], [5.346, 5.989, 5.401], [6.513, 0.741, 8.319], [1.21, 9.049, 7.983], [5.143, 7.518, 6.011], [9.977, 2.309, 6.318], [8.428, 8.375, 11.012], [10.2, 9.674, 12.361], [2.483, 5.689, 12.428], [9.336, 6.486, 6.034], [7.905, 10.429, 8.338], [3.517, 1.072, 10.607], [2.366, 6.455, 7.228], [0.948, 1.643, 5.984], [6.1, 1.052, 9.851], [7.364, 3.221, 10.483], [7.331, 5.355, 7.098], [1.898, 8.262, 12.213], [8.602, 1.874, 5.51], [3.561, 3.539, 9.722], [1.222, 7.476, 7.773], [6.362, 3.542, 5.449], [3.753, 7.246, 6.874], [2.174, 0.802, 6.664], [5.337, 6.861, 10.805], [5.979, 4.816, 6.379], [10.334, 9.829, 8.258], [5.356, 10.391, 7.548], [4.13, 4.898, 8.976], [1.809, 9.721, 6.635], [3.769, 7.376, 10.824], [3.593, 2.647, 11.062], [3.577, 0.885, 5.843], [9.247, 0.876, 10.305], [5.997, 6.769, 12.277], [0.606, 8.577, 13.121], [8.545, 7.534, 8.229], [7.651, 5.614, 21.951], [6.032, 5.025, 15.593], [2.399, 6.733, 22.248], [2.843, 7.159, 19.852], [0.945, 9.16, 14.598], [9.401, 1.482, 22.249], [5.925, 1.554, 16.082], [7.649, 8.14, 21.759], [3.127, 4.246, 14.432], [4.149, 4.15, 23.348], [4.141, 2.893, 21.764], [5.899, 8.106, 23.71], [2.399, 1.485, 22.249], [9.725, 9.585, 19.346], [5.901, 6.732, 22.242], [4.148, 9.399, 23.346], [2.402, 5.299, 23.777], [7.83, 0.939, 18.187], [0.718, 2.709, 18.421], [0.646, 8.14, 21.761], [7.331, 7.953, 19.528], [0.658, 0.765, 19.161], [4.111, 2.454, 19.626], [5.902, 5.298, 23.771], [0.647, 2.891, 21.766], [5.812, 6.669, 20.135], [3.831, 9.16, 19.706], [5.9, 1.482, 22.247], [9.4, 2.855, 23.719], [2.397, 8.107, 23.717], [5.899, 0.046, 23.774], [2.4, 0.048, 23.775], [4.149, 0.368, 21.955], [7.649, 2.89, 21.763], [4.986, 3.743, 18.301], [9.19, 4.677, 14.646], [7.939, 2.517, 19.559], [0.893, 3.911, 19.867], [4.208, 5.721, 19.299], [5.874, 9.371, 19.75], [7.248, 8.839, 17.552], [0.649, 9.395, 23.346], [7.65, 9.395, 23.344], [9.4, 0.045, 23.776], [8.077, 3.118, 15.218], [9.537, 1.525, 20.193], [0.645, 5.796, 18.989], [6.303, 3.466, 16.668], [9.206, 7.036, 20.038], [7.65, 0.365, 21.957], [9.041, 9.937, 17.339], [9.191, 5.426, 18.333], [9.399, 8.104, 23.714], [0.498, 7.93, 19.36], [2.246, 1.715, 20.215], [7.651, 4.148, 23.344], [4.511, 6.369, 17.515], [9.398, 5.298, 23.773], [6.016, 1.915, 20.128], [0.65, 4.147, 23.35], [0.309, 0.395, 17.216], [5.898, 2.858, 23.715], [1.833, 9.55, 19.497], [0.65, 0.364, 21.956], [0.652, 5.612, 21.957], [2.398, 2.857, 23.721], [9.401, 6.731, 22.244], [4.141, 8.142, 21.761], [9.301, 4.142, 19.9], [4.148, 5.616, 21.956], [9.944, 5.341, 16.45], [8.241, 6.601, 14.822], [4.577, 5.789, 13.932], [9.101, 3.282, 11.535], [2.922, 4.266, 19.806], [10.314, 7.199, 13.442], [5.864, 0.057, 17.789], [4.072, 0.632, 18.824], [7.152, 1.434, 12.414], [8.714, 10.454, 15.402], [10.092, 8.0, 17.468], [0.517, 4.199, 13.803], [0.419, 7.25, 15.684], [6.729, 6.959, 16.216], [4.863, 7.715, 15.395], [7.388, 1.287, 14.457], [8.46, 4.824, 12.821], [7.481, 6.423, 18.157], [8.246, 6.916, 12.587], [7.819, 3.756, 17.937], [0.312, 0.78, 14.878]]}, "structure_after_r2SCAN": {"cell_angstrom": [10.5, 10.5, 29.0], "elements": "O O O O Si O O Si Si Si O O Si O O O O Si Si O O O O O Si Si O Si O O O O O Si Si Si O Si Si Si Si O O O O O O Si O O O O O O O O O O Si Si Si O O Si O O Si O O O Si O O O Hf O O Hf O O O Hf O O Hf O Hf Hf O O O O Hf Hf Hf O O O Hf Hf O O O O O O O Hf Hf Hf Hf O O Hf Hf O O O O Hf O O Hf Hf O Hf O Hf O O O Hf O O O O O O Hf O O O O O Ca Lu O O Lu O O O O O Lu Lu O Lu O O Lu O Ca", "tags": "0100101111100111011011101001101010000000011100100110101000010000011011102121121212222122211211122112222222111111122211111211211212121212222212111111111111111111111", "positions_angstrom": [[6.782, 2.084, 7.462], [6.426, 7.449, 9.627], [2.41, 1.189, 8.26], [6.141, 0.869, 5.223], [2.385, 7.007, 11.244], [6.708, 7.78, 6.491], [4.761, 9.084, 17.537], [10.295, 0.557, 11.543], [10.478, 5.53, 9.741], [4.355, 7.843, 16.544], [2.573, 3.084, 12.135], [4.824, 8.987, 5.344], [7.979, 6.825, 6.909], [5.129, 2.761, 11.691], [5.059, 5.412, 10.154], [1.144, 6.605, 10.267], [10.348, 5.186, 8.144], [2.374, 0.44, 9.707], [8.064, 7.512, 9.74], [9.706, 1.882, 7.865], [1.168, 0.73, 10.751], [2.806, 7.588, 16.405], [8.991, 6.169, 10.27], [5.014, 4.557, 7.66], [6.49, 2.185, 10.988], [10.426, 5.354, 6.529], [1.465, 5.712, 6.077], [2.306, 4.359, 13.138], [2.207, 9.379, 9.261], [2.702, 5.34, 8.355], [0.198, 4.16, 10.495], [10.083, 3.88, 5.972], [10.031, 1.632, 12.744], [9.359, 0.531, 8.699], [7.016, 2.098, 5.85], [4.957, 0.007, 5.951], [5.346, 5.989, 5.401], [6.513, 0.741, 8.319], [1.21, 9.049, 7.983], [5.143, 7.518, 6.011], [9.977, 2.309, 6.318], [8.369, 8.482, 10.947], [10.233, 9.637, 12.303], [2.657, 5.769, 12.288], [9.336, 6.486, 6.034], [7.905, 10.429, 8.338], [3.556, 1.054, 10.602], [2.366, 6.455, 7.228], [0.948, 1.643, 5.984], [6.118, 1.068, 9.848], [7.379, 3.32, 10.308], [7.331, 5.355, 7.098], [2.011, 8.356, 12.057], [8.602, 1.874, 5.51], [3.591, 3.501, 9.666], [1.222, 7.476, 7.773], [6.362, 3.542, 5.449], [3.753, 7.246, 6.874], [2.174, 0.802, 6.664], [5.384, 6.879, 10.727], [5.979, 4.816, 6.379], [10.334, 9.829, 8.258], [5.356, 10.391, 7.548], [4.13, 4.898, 8.976], [1.809, 9.721, 6.635], [3.856, 7.475, 10.681], [3.672, 2.636, 11.012], [3.577, 0.885, 5.843], [9.278, 0.905, 10.303], [6.111, 6.802, 12.171], [0.755, 8.611, 13.02], [8.545, 7.534, 8.229], [8.278, 5.833, 21.756], [6.401, 5.116, 15.503], [3.026, 6.952, 22.053], [3.436, 7.351, 19.706], [1.238, 9.234, 14.438], [10.028, 1.701, 22.054], [6.47, 1.681, 15.921], [8.276, 8.36, 21.564], [3.333, 4.426, 14.345], [4.776, 4.369, 23.153], [4.768, 3.112, 21.57], [6.526, 8.325, 23.516], [3.026, 1.704, 22.054], [10.338, 9.768, 19.168], [6.528, 6.951, 22.048], [4.775, 9.618, 23.151], [3.029, 5.518, 23.583], [8.434, 1.121, 18.022], [1.338, 2.894, 18.214], [1.273, 8.359, 21.567], [7.949, 8.169, 19.348], [1.267, 0.945, 18.954], [4.711, 2.66, 19.449], [6.529, 5.517, 23.577], [1.274, 3.11, 21.572], [6.415, 6.882, 19.965], [4.442, 9.374, 19.538], [6.527, 1.702, 22.053], [10.027, 3.074, 23.525], [3.024, 8.326, 23.522], [6.526, 0.266, 23.58], [3.027, 0.268, 23.581], [4.776, 0.587, 21.761], [8.276, 3.109, 21.569], [5.583, 3.98, 18.181], [9.531, 4.878, 14.47], [8.555, 2.7, 19.368], [1.49, 4.107, 19.653], [4.819, 5.891, 19.156], [6.484, 9.566, 19.59], [7.811, 9.022, 17.368], [1.276, 9.614, 23.152], [8.277, 9.614, 23.15], [10.027, 0.264, 23.581], [8.531, 3.274, 15.117], [10.17, 1.728, 20.005], [1.234, 5.974, 18.742], [6.879, 3.579, 16.503], [9.827, 7.226, 19.862], [8.277, 0.584, 21.763], [9.62, 10.095, 17.159], [9.737, 5.623, 18.168], [10.026, 8.323, 23.519], [1.121, 8.102, 19.14], [2.847, 1.908, 20.029], [8.278, 4.368, 23.15], [5.035, 6.583, 17.374], [10.025, 5.517, 23.579], [6.626, 2.126, 19.942], [1.277, 4.366, 23.156], [0.89, 0.562, 17.023], [6.525, 3.077, 23.521], [2.443, 9.738, 19.274], [1.277, 0.583, 21.762], [1.278, 5.832, 21.763], [3.025, 3.076, 23.526], [10.028, 6.95, 22.05], [4.768, 8.362, 21.567], [9.912, 4.326, 19.719], [4.776, 5.835, 21.762], [10.354, 5.55, 16.25], [8.443, 6.724, 14.644], [4.915, 5.828, 13.89], [9.098, 3.288, 11.412], [3.508, 4.467, 19.663], [10.56, 7.193, 13.393], [6.46, 0.246, 17.604], [4.681, 0.834, 18.658], [7.34, 1.635, 12.276], [9.254, 10.642, 15.28], [10.619, 8.154, 17.303], [0.766, 4.271, 13.696], [0.959, 7.341, 15.568], [7.109, 7.107, 16.129], [5.276, 7.872, 15.219], [7.954, 1.434, 14.241], [8.611, 4.867, 12.724], [8.031, 6.62, 18.023], [8.361, 6.968, 12.474], [8.379, 3.959, 17.789], [0.838, 0.941, 14.73]]}, "run_times": ["melt and quench of 2 cells with the learned potential PET-MAD, 64 runs (163 atoms): 2,431 to 6,362 s each on 4 vCPUs (AMD EPYC, Intel Xeon).", "r²SCAN relaxation, 128 runs (163 atoms): 152 to 1,458 s each on 16 vCPUs (AMD EPYC, Intel Xeon).", "HSE06 single point, 4 runs (163 atoms): 861 to 1,273 s each on 16 vCPUs (AMD EPYC, Intel Xeon)."]}